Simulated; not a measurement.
{"formula": "AuSbF6", "space_group": "P-1", "property": "relaxed structure and formation energy", "method": {"name": "r²SCAN", "program": "our DFT code", "known_error": "On layered and molecular crystals in our tests, it missed measured formation enthalpies by 0.09 eV per atom on average, and without dispersion forces made volumes 4% too large. Its competing phases and elements may have used any of our builds. Put on one zero, their energies agreed within 0.13 meV per atom in nine of ten, but about one magnetic run in fifty ended in another state."}, "notes": ["DFT took every step of the relaxation. No distortion of lower symmetry was looked for, except any that an order of spins or orbitals brings, so the crystal may be unstable against one.", "The values with spin–orbit coupling rest on a further run, with no atom moved. All the others leave it out. In our tests on six compounds, our DFT code and VASP differed by 0.01 eV per atom on average in the coupling's effect on the formation energy.", "The hull is built from a list of measured and predicted phases of these elements, in the same method. Most of those were relaxed by a learned potential and then loosely by DFT, which in a few left the potential's cell as it was.", "In our tests the cohesive energies of 22 transition metals missed by 0.4 eV per atom on average, and a compound carries its elements' errors in proportion.", "A label such as F1 counts that element's sites, in the structure's order.", "The formation energy is relative to fcc Au, rhombohedral Sb and F₂ molecules.", "Our list of phases has no other structure of this formula, so none was compared.", "In our tests on compounds of Rh, Ir, Pd, Pt or Au with oxygen or a halogen, the gap in r²SCAN was typically 30 to 50% narrower than HSE06's, which may itself be too wide.", "With spin–orbit coupling a gap in r²SCAN is usually too narrow, so it needn't be nearer the real one than the gap without."], "caution": "Some of these results are doubtful; see the notes after them.", "structure": {"cell": {"a": 5.045, "b": 4.987, "c": 6.756, "alpha": 60.6, "beta": 76.05, "gamma": 62.41}, "sites": [["Au", "1a", 0, 0, 0], ["Sb", "1f", 0.5, 0, 0.5], ["F", "2i", 0.2156, 0.1073, 0.3084], ["F", "2i", 0.1811, 0.2103, 0.6747], ["F", "2i", 0.5232, 0.4157, 0.3031]], "relaxed_in": "r²SCAN", "before_relaxation": {"source": "a calculated one, made by putting other elements into a structure from the Materials Project or the Crystallography Open Database and relaxing it with the learned potential PET-OMat", "space_group": "P-1", "cell": {"a": 5.666, "b": 5.682, "c": 6.181, "alpha": 63.48, "beta": 89.5, "gamma": 60.84}, "sites": [["Au", "1a", 0, 0, 0], ["Sb", "1f", 0.5, 0, 0.5], ["F", "2i", 0.173, 0.0954, 0.2971], ["F", "2i", 0.278, 0.1287, 0.7117], ["F", "2i", 0.4065, 0.4213, 0.2845]]}}, "values": {"formation_energy_eV_per_atom": -1.963, "energy_above_hull_meV_per_atom": 50, "cohesive_energy_eV_per_atom": 3.37, "band_gap_eV": 1.84, "gap_is_direct": false, "least_direct_gap_eV": 2.02, "density_g_per_cm3": 5.48, "volume_Å3_per_atom": 16.4, "magnetic_order": "none", "formation_energy_with_spin_orbit_eV_per_atom": -1.943, "band_gap_with_spin_orbit_eV": 1.6, "least_direct_gap_with_spin_orbit_eV": 1.79, "dimensions_of_bonding": 1, "is_polar": false, "nearest_neighbours_Å": {"Sb–F": 1.88, "Au–F": 2.1}, "neighbours": {"Au": "2 F at 2.10 Å (180° apart) [2 more F at 2.92 Å]", "Sb": "6 F (4 at 1.88 and 2 at 1.95 Å) [SbF₆ octahedron]", "F1": "1 Sb at 1.88 Å", "F2": "1 Sb at 1.95 Å and 1 Au at 2.10 Å (Sb–F–Au 131°)", "F3": "1 Sb at 1.88 Å"}, "shortest_distances_of_other_pairs_Å": {"Au–Sb": 3.7}, "lowest_mixture_of_other_formulas": [{"formula": "AuSb2F12", "space_group": "P-1", "share_of_atoms": 0.938, "formation_energy_eV_per_atom": -2.147, "structure_is_by_analogy": true}, {"formula": "Au", "share_of_atoms": 0.062}], "energy_above_that_mixture_meV_per_atom": 50}, "notes_on_the_results": {"notes": ["The crystal's relaxation moved far from the starting structure.", "The strongest bonds, judged by their lengths, form chains, and the shortest contact between those is F–F at 2.78 Å.", "No moments survive from a start with parallel spins.", "The band gap is indirect, from the zone-boundary point k = (0, 0.5, 0) to Γ. The least direct gap lies at Γ. Here k is in the reciprocal axes of the conventional cell."]}, "run_times": {"relaxation_and_ground_state": ["Our DFT code, r²SCAN single point, 3 runs (8 atoms): from 7 s (48 k-points) to 8 s (4×4×4 k-mesh, spin-polarised) on 4 vCPUs (AMD EPYC), summing to 23 s.", "Our DFT code, r²SCAN relaxation, 6 runs (8 atoms): from 11 s (75 k-points, 8 steps) to 29 s (4×4×4 k-mesh, 12 steps) on 4 vCPUs, summing to 1.9 min.", "Our DFT code, r²SCAN single point with band energies, 2 runs (8 atoms, 75 k-points): 7 s (bands at 29 k-points) and 8 s (bands at 250 k-points) on 4 vCPUs (Intel Xeon).", "Our DFT code, r²SCAN+SOC single point with band energies (8 atoms, 48 k-points, bands at 14 k-points): 18 s on 4 vCPUs (AMD EPYC).", "Our DFT code, r²SCAN+SOC single point with band energies (8 atoms, 48 k-points, with a search for the band edges over many further k-points): 5 s on one H100 GPU.", "Together these used 11 vCPU-minutes and 5 s of an H100."]}}